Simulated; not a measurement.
{"formula": "NiSi", "space_group": "Pmmn", "property": "dilute substitutional solute", "of": {"solute": "As"}, "method": {"name": "r²SCAN supercell, relaxed in a fixed cell and corrected for its strain", "program": "dft", "known_error": "In pure non-magnetic metals, plain r²SCAN missed 22 measured heats of solution by 0.13 eV on average and up to 0.5, 32 changes of volume by 0.6 Å³ and up to 3.8, with transition metals' the worst, and 18 bindings with a vacancy by 0.07 eV and up to 0.2, and all three heats at saturation were 0.3 to 0.7 eV too high; no compound was checked."}, "notes": ["One atom of As took the place of one of Si or Ni in a supercell of 64 atoms that repeats every 9.3 Å, and the atoms were relaxed in the fixed cell. Each of two unlike sites was calculated.", "The remaining notes are on the crystal's structure and ground state.", "The measured crystal that matches it was made under high pressure, and may be only metastable at normal pressure.", "A real form can lie above another if it is made at high pressure or temperature. DFT can also misrank two forms, as r²SCAN puts rutile above anatase, and hcp Co above bcc."], "values": {"replaces": "Si", "heat_of_solution_from_its_element_eV": 1.09, "chemical_potential_of_the_replaced_atom_for_that_heat_from_its_element_eV": -0.16, "heat_of_solution_at_saturation_eV": 1.18, "change_of_volume_Å3_per_solute_atom": 4.1}, "structure": {"origin_choice": 2, "cell": {"a": 2.963, "b": 3.272, "c": 4.669}, "sites": [["Ni", "2a", 0.25, 0.25, 0.1569], ["Si", "2a", 0.25, 0.25, 0.6566]], "relaxed_in": "r²SCAN", "starting_structure": "a measured one from the Crystallography Open Database"}, "ground_state": {"method": "r²SCAN", "program": "dft", "energy_above_hull_meV_per_atom": 61, "magnetic_order": "none"}, "notes_on_the_results": {"notes": ["Its heat of solution on Si is 1.09 eV, counted from black As (space group Cmce, not its usual form). By these energies the host lies above a mixture of other phases, and so can't grow in equilibrium. The conditions that those would set stand in for its growth, with a chemical potential, counted from the element at 0 K, of −0.16 eV for Si. The heat would be 4.07 eV on Ni. At saturation the heat on Si is 1.18 eV, with chemical potentials, counted from the elements at 0 K, of −0.09 eV for As and −0.16 eV for Si, in equilibrium with solid NiSi₂ from the Materials Project, solid Ni₃Si₂ from the Materials Project and solid SiAs₂ from the Materials Project. The higher the heat at saturation, the less dissolves. The host lies 33 meV per atom above its competing phases of other formulas, and is taken as level with them for the chemical potentials, which is a convention: setting them by the host and some of those phases could move a heat by many times that much.", "With the As on Si, relaxing moves the nearest atoms: 6 Ni by 0.04 Å outwards on average; 4 Si by 0.05 Å outwards. The As ends 0.02 Å off the site, and as nearest neighbours has 6 Ni at 2.35 to 2.41 Å and 4 Si at 2.71 Å. By the cell's stress and the host's bulk modulus, each atom of As would swell the crystal by 4.1 Å³, or 36% of a mean atom's volume. This state has no moments, and no run started with one on the solute.", "On Ni the As would change the volume by +12.0 Å³, and has 6 Si at 2.39 to 2.52 Å and 4 Ni at 2.74 Å.", "No site between the atoms was calculated. Each cell was relaxed again after the As had been pushed 0.3 Å off its place, so that no symmetry could hold it. That gained no more than 0.02 eV. A lower form may still have been missed. Zero-point motion and the entropy of vibrations are left out.", "The remaining notes are on the crystal's structure and ground state.", "The crystal lies 61 meV per atom above another structure of this formula, a measured one (COD 2300558) in space group Pnma."]}, "run_times": {"this_property": ["Choice of a supercell: 4 s on 16 vCPUs (AMD EPYC).", "r²SCAN single point, 5 runs: from 23 s (4 atoms, 3,456 k-points) to 2.4 min (64 atoms, 3×3×3 k-mesh, spin-polarised) on 4 vCPUs, summing to 5.9 min.", "r²SCAN single point, 2 runs (64 atoms, 6×6×6 k-mesh): 2.5 to 2.9 min each on 16 vCPUs (AMD EPYC).", "r²SCAN relaxation in a fixed cell, 2 runs (64 atoms, 3×3×3 k-mesh): 5 s (4 steps) and 5 s (6 steps) on one H100 GPU.", "r²SCAN relaxation in a fixed cell, 4 runs (64 atoms, 3×3×3 k-mesh): from 33 s (4 steps) to 1.8 min (5 steps) on 16 vCPUs (AMD EPYC), summing to 4.3 min.", "Together these used 3.0 vCPU-hours and 10 s of an H100.", "Its runs, timed or not, include those on the perfect crystal, but not any shared ones behind its elements' energies and its competing phases."]}}